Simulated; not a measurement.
{"formula": "MnCoGa2", "space_group": "P4/mmm", "property": "magnetic ground state among collinear orders", "method": {"name": "r²SCAN", "program": "dft", "known_error": "On metals of V to Ni other than oxides and halides in our tests, it told rightly whether a magnet has a net moment or is an antiferromagnet in 82 of 96, made strong magnets' net moments 14% too large on average, and gave moments to 13 of 22 that have no magnetic order. Its competing phases and elements may have used any of our builds. Put on one zero, their energies agreed within 0.13 meV per atom in nine of ten, but about one magnetic run in fifty ended in another state."}, "notes": ["The moments are spins alone, and a site's is that within a sphere whose radius is about 0.4 of its atom's shortest bond.", "r²SCAN puts the magnetic metals Cr, Fe and Co too low in energy beside many of their compounds, so one that has been made can seem unstable, most of all where that element is among its competing phases.", "Plain r²SCAN's moments in the antiferromagnetic metals that we tested were about right where the measured ones are large, but 1 to 2 μB too high where those are about 2 μB or less. Plain r²SCAN also gives moments, small or large, to many metals that have no magnetic order."], "caution": "Some of these results are doubtful; see the notes after them.", "values": {"magnetic_order": "antiferromagnetic", "kind_of_order_is_decided_in_this_method": true, "net_moment_μB_per_formula_unit": 0.0, "site_moments_μB": {"Mn": [3.38, -3.38], "Co": [1.53, -1.53]}, "list_of_orders": [{"order": "the ground state's order (spins opposed in none of the Co–Mn pairs at 2.69 Å and all of the Mn–Mn pairs at 3.62 Å)", "energy_meV_per_magnetic_atom": -129}, {"order": "parallel spins (1.2 μB on Co)", "energy_meV_per_magnetic_atom": 0}, {"order": "spins opposed in half of the Co–Mn pairs at 2.69 Å and all of the Mn–Mn pairs at 3.62 Å", "energy_meV_per_magnetic_atom": 19.5}]}, "measured": ["Measured on CoMnGa2 (Fm-3m): saturation moment per atom 0.335 μB (5 K, magnetometry)."], "structure": {"cell": {"a": 3.798, "c": 3.623}, "sites": [["Mn", "1a", 0, 0, 0], ["Co", "1c", 0.5, 0.5, 0], ["Ga", "2e", 0, 0.5, 0.5]], "relaxed_in": "r²SCAN", "starting_structure": "a calculated one from the Alexandria database"}, "ground_state": {"method": "r²SCAN", "program": "dft", "energy_above_hull_meV_per_atom": 41}, "notes_on_the_results": {"notes": ["By their coarse meshes of k-points, the list's energies can be several meV off.", "The crystal's relaxation moved far from the starting structure.", "Spins are parallel out to 2.69 Å, and opposed in all of the Co–Co pairs at 3.62 Å and in all of the Mn–Mn pairs at 3.62 Å. The spins form alternating (001) layers, 3.6 Å apart.", "This is the lowest state found from 22 collinear starts. The list's distances and energies, per Mn or Co atom, are from rougher runs with fewer k-points, on one structure close to the final one. With the two compared states relaxed and with the full k-points, this state lies 119 meV per Mn or Co atom below parallel spins. The list leaves out further states, from +74 up."]}}